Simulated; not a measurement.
{"formula": "Ca2La3Ru", "space_group": "Immm", "property": "relaxed structure and formation energy", "method": {"name": "r²SCAN", "program": "dft", "known_error": "On alloys and other crystals with few anions or none in our tests, it missed measured formation enthalpies by 0.05 eV per atom and volumes by 1.5% on average. Its competing phases and elements may have used any of our builds. Put on one zero, their energies agreed within 0.13 meV per atom in nine of ten, but about one magnetic run in fifty ended in another state."}, "notes": ["A learned potential took the relaxation's first steps, and DFT finished it. No distortion of lower symmetry was looked for, except any that an order of spins or orbitals brings, so the crystal may be unstable against one.", "The hull is built from a list of measured and predicted phases of these elements, in the same method. Most of those were relaxed by a learned potential and then loosely by DFT, which in a few left the potential's cell as it was.", "In our tests the cohesive energies of 22 transition metals missed by 0.4 eV per atom on average, and a compound carries its elements' errors in proportion.", "The states at the Fermi level are averaged over about 0.1 eV.", "A label such as La1 counts that element's sites, in the structure's order.", "The formation energy is relative to fcc Ca, double hcp La and hcp Ru.", "Our list of phases has no other structure of this formula, so none was compared."], "structure": {"cell": {"a": 4.063, "b": 5.646, "c": 19.937}, "sites": [["Ca", "4i", 0, 0, 0.2008], ["La", "2a", 0, 0, 0], ["La", "4i", 0, 0, 0.4026], ["Ru", "2d", 0.5, 0, 0.5]], "relaxed_in": "r²SCAN", "before_relaxation": {"source": "a calculated one from the Alexandria database", "space_group": "Immm", "cell": {"a": 4.043, "b": 5.655, "c": 19.705}, "sites": [["Ca", "4i", 0, 0, 0.2], ["La", "2a", 0, 0, 0], ["La", "4i", 0, 0, 0.4004], ["Ru", "2d", 0.5, 0, 0.5]]}}, "values": {"formation_energy_eV_per_atom": -0.135, "energy_above_hull_meV_per_atom": 46, "cohesive_energy_eV_per_atom": 3.84, "band_gap_eV": 0.0, "states_at_fermi_level_per_eV_per_atom": 1.18, "unenhanced_sommerfeld_coefficient_mJ_per_K2_per_mol_of_atoms": 2.79, "density_g_per_cm3": 4.34, "volume_Å3_per_atom": 38.11, "magnetic_order": "none", "dimensions_of_bonding": 3, "is_polar": false, "nearest_neighbours_Å": {"La–Ru": 2.81, "Ca–Ca": 3.99}, "neighbours": {"Ca": "6 Ca (4 at 3.99 and 2 at 4.06 Å) and 6 La (1 at 4.00, 1 at 4.02 and 4 at 4.04 Å) [cuboctahedron]", "La1": "2 Ru at 2.82 Å (180° apart), 10 La (8 at 3.98 and 2 at 4.06 Å) and 2 Ca at 4.00 Å", "La2": "2 Ru at 2.81 Å (93° apart), 7 La (1 at 3.89, 4 at 3.98 and 2 at 4.06 Å) and 5 Ca (1 at 4.02 and 4 at 4.04 Å)", "Ru": "6 La (4 at 2.81 and 2 at 2.82 Å) [octahedron]"}, "lowest_mixture_of_other_formulas": [{"formula": "La4Ru", "space_group": "I4_1/amd", "share_of_atoms": 0.417, "formation_energy_eV_per_atom": -0.244, "structure_is_from": "Alexandria"}, {"formula": "Ca", "share_of_atoms": 0.333}, {"formula": "La2Ru", "space_group": "Pnma", "share_of_atoms": 0.25, "formation_energy_eV_per_atom": -0.319, "structure_is_from": "OQMD"}], "energy_above_that_mixture_meV_per_atom": 46}, "notes_on_the_results": {"notes": ["No lower state came from starting with parallel or opposed spins."]}, "run_times": {"relaxation_and_ground_state": ["The learned potential PET-MAD, first guess at the structure, which DFT may not use (6 atoms): 11 s on 4 vCPUs (AMD EPYC).", "r²SCAN single point, 13 runs (6 atoms): from 10 s (200 k-points, light settings) to 35 s (200 k-points, spin-polarised, light settings) on 4 vCPUs (AMD EPYC), summing to 3.9 min.", "r²SCAN single point, 6 runs (12 atoms, spin-polarised, light settings): from 14 s (98 k-points) to 45 s (120 k-points) on 16 vCPUs (AMD EPYC), summing to 2.5 min.", "r²SCAN relaxation (6 atoms, 160 k-points, 6 steps): 33 s on 4 vCPUs (AMD EPYC).", "r²SCAN relaxation (6 atoms, 392 k-points, 5 steps): 13 s on 16 vCPUs (AMD EPYC).", "r²SCAN single point with band energies (6 atoms, 240 k-points, bands at 176 k-points): 8 s on 16 vCPUs (AMD EPYC).", "Together these used 63 vCPU-minutes."]}}